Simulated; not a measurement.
{"formula": "NbVSi2As2", "space_group": "P4mm", "property": "plasma frequency and Fermi velocity", "method": {"name": "r²SCAN", "program": "The DFT code and BoltzTraP2 26.3.1", "known_error": "In our tests on 28 metals, its plasma frequencies missed the measured ones by 13% in the median and were mostly too high, most of all in the magnets Fe and FeSn, at 1.7 and 2.6 times the measured."}, "notes": ["BoltzTraP2 interpolated the bands from 3570 irreducible k-points. The sums over the Fermi surface are at 300 K, without spin–orbit coupling. The plasma frequency is Drude's, unscreened. All electrons are taken to have one mean free path λ, which isn't calculated. Correlations that make electrons heavier are left out."], "structure": {"cell": {"a": 3.449, "c": 7.687}, "sites": [["Nb", "1a", 0, 0, 0], ["V", "1b", 0.5, 0.5, 0.4927], ["Si", "2c", 0.5, 0, 0.7363], ["As", "1a", 0, 0, 0.3688], ["As", "1b", 0.5, 0.5, 0.142]], "relaxed_in": "r²SCAN", "starting_structure": "a calculated one from the Open Quantum Materials Database"}, "values": {"plasma_frequency_eV": 1.99, "rms_fermi_velocity_1e5_m_per_s": 3.48, "resistivity_times_mean_free_path_1e-16_ohm_m2": 47.5, "lowest_plasma_frequency_eV": 1.93, "highest_plasma_frequency_eV": 2.02, "resistivity_times_mean_free_path_along_best_axis_1e-16_ohm_m2": 45.2, "resistivity_times_mean_free_path_along_worst_axis_1e-16_ohm_m2": 53.0}, "ground_state": {"method": "r²SCAN", "program": "dft", "energy_above_hull_meV_per_atom": 18, "magnetic_order": "none"}, "notes_on_the_results": {"notes": ["The plasma frequency is 2.02 eV in the ab plane and 1.93 along c, with a root mean square of 1.99. On their own k-mesh, these sums have 0.19 states per eV and atom at the Fermi level.", "The resistivity times λ is 45.2 × 10⁻¹⁶ Ω m² in the ab plane and 53.0 along c, with a harmonic mean of 47.5."]}, "run_times": {"this_property": ["r²SCAN single point with band energies, 6 runs (6 atoms, 486 k-points): from 12 s (bands at 90 k-points) to 29 s (bands at 320 k-points) on 4 vCPUs (AMD EPYC), summing to 2.3 min.", "r²SCAN single point with band energies, 4 runs (6 atoms, 486 k-points): from 9 s (bands at 528 k-points) to 25 s (bands at 1,350 k-points) on 16 vCPUs (AMD EPYC), summing to 75 s.", "BoltzTraP2, band interpolation and Boltzmann transport, 4 runs (6 atoms, 5 bands): from 3 s (90 irreducible k-points) to 17 s (1,350 irreducible k-points) on 4 vCPUs (AMD EPYC), summing to 27 s.", "BoltzTraP2, band interpolation and Boltzmann transport (6 atoms, 5 bands, 3,570 irreducible k-points): 82 s on 32 vCPUs (AMD EPYC).", "Together these used 75 vCPU-minutes."]}}